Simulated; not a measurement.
{"formula": "Ba2SrAl2P4", "space_group": "C2/m", "property": "relaxed structure and formation energy", "method": {"name": "r²SCAN+rVV10", "program": "dft", "known_error": "On compounds with a large volume per atom in our tests, it missed measured formation enthalpies by 0.06 eV per atom and volumes by 1.7% on average. Its competing phases and elements may have used any of our builds. Put on one zero, their energies agreed within 0.13 meV per atom in nine of ten, but about one magnetic run in fifty ended in another state."}, "notes": ["A learned potential took the relaxation's first steps, and DFT finished it. No distortion of lower symmetry was looked for, except any that an order of spins or orbitals brings, so the crystal may be unstable against one.", "The hull is built from a list of measured and predicted phases of these elements, in the same method. Most of those were relaxed by a learned potential and then loosely by DFT, which in a few left the potential's cell as it was.", "A label such as P1 counts that element's sites, in the structure's order.", "Our list of phases has no other structure of this formula, so none was compared."], "caution": "Some of these results are doubtful; see the notes after them.", "structure": {"cell": {"a": 15.961, "b": 4.06, "c": 7.732, "beta": 111.05}, "sites": [["Ba", "4i", 0.1235, 0, 0.5438], ["Sr", "2a", 0, 0, 0], ["Al", "4i", 0.3275, 0, 0.0269], ["P", "4i", 0.2125, 0, 0.1707], ["P", "4i", 0.4684, 0, 0.2558]], "relaxed_in": "r²SCAN+rVV10", "before_relaxation": {"source": "a calculated one from the Alexandria database", "space_group": "C2/m", "cell": {"a": 16.102, "b": 4.097, "c": 7.796, "beta": 111.1}, "sites": [["Ba", "4i", 0.1242, 0, 0.5475], ["Sr", "2a", 0, 0, 0], ["Al", "4i", 0.3276, 0, 0.0276], ["P", "4i", 0.2124, 0, 0.1693], ["P", "4i", 0.4687, 0, 0.2563]]}}, "values": {"formation_energy_eV_per_atom": -1.163, "energy_above_hull_meV_per_atom": 30, "cohesive_energy_eV_per_atom": 4.28, "band_gap_eV": 0.61, "gap_is_direct": false, "least_direct_gap_eV": 0.72, "density_g_per_cm3": 3.84, "volume_Å3_per_atom": 25.98, "magnetic_order": "none", "dimensions_of_bonding": 3, "is_polar": false, "nearest_neighbours_Å": {"Al–P": 2.31, "Sr–P": 3.0, "Ba–P": 3.21}, "neighbours": {"Ba": "7 P at 3.21 to 3.64 Å", "Sr": "6 P (4 at 3.00 and 2 at 3.17 Å) [SrP₆ octahedron, angles 82 to 98°]", "Al": "4 P (1 at 2.31, 1 at 2.46 and 2 at 2.48 Å) [AlP₄ tetrahedron, angles 102 to 116°]", "P1": "3 Al (1 at 2.46 and 2 at 2.48 Å), 1 Sr at 3.17 Å and 3 Ba (2 at 3.42 and 1 at 3.64 Å)", "P2": "1 Al at 2.31 Å, 2 Sr at 3.00 Å and 4 Ba (2 at 3.21 and 2 at 3.35 Å)"}, "shortest_distances_of_other_pairs_Å": {"Al–Al": 3.11, "Sr–Al": 3.49, "Ba–Al": 3.73, "Ba–Ba": 3.75, "Ba–Sr": 3.95}, "lowest_mixture_of_other_formulas": [{"formula": "Ba3Al2P4", "space_group": "Pnma", "share_of_atoms": 0.667, "formation_energy_eV_per_atom": -1.192, "structure_is_from": "the Materials Project"}, {"formula": "Sr3Al2P4", "space_group": "C2/c", "share_of_atoms": 0.333, "formation_energy_eV_per_atom": -1.194, "structure_is_from": "the Materials Project"}], "energy_above_that_mixture_meV_per_atom": 30}, "notes_on_the_results": {"notes": ["With a gap as narrow as this crystal's, r²SCAN+rVV10 can put the wrong valley lowest, as it does in Ge.", "Through its 7 P, Ba shares faces with 3 Ba and 1 Sr, edges with 4 Ba, 1 Sr and 3 Al, and corners with 6 Sr and 7 Al. Through its 6 P, Sr shares faces with 2 Ba, edges with 2 Ba, 2 Sr and 4 Al, and corners with 12 Ba and 2 Al. Through its 4 P, Al shares edges with 3 Ba, 2 Sr and 2 Al, and corners with 7 Ba, 1 Sr and 2 Al (Al–P–Al 110°).", "The formation energy is relative to bcc Ba, fcc Sr (ferromagnetic in r²SCAN+rVV10, unlike the real metal; the moments lower that metal by about 8 meV per Sr atom), fcc Al and black P (measured enthalpies usually start from red P or else from white P, which lies higher).", "No moments survive from a start with parallel spins.", "The band gap is indirect, from a point near k = (1, 0.12, 0) to the zone-boundary point k = (1, 0, 0). At their nearest, the two edges' k-points lie 0.19 Å⁻¹ apart. The least direct gap lies at the zone-boundary point k = (1, 0, 0). Here k is in the reciprocal axes of the conventional cell.", "At its size, the gap in r²SCAN+rVV10 is typically 20 to 40% too narrow, by our tests, and can be under half the real one."]}, "run_times": {"relaxation_and_ground_state": ["The learned potential PET-MAD, first guess at the structure, which DFT may not use (9 atoms): 14 s on 4 vCPUs (Intel Xeon).", "r²SCAN+rVV10 single point, 2 runs (9 atoms): 12 s (48 k-points, spin-polarised) and 15 s (160 k-points) on 4 vCPUs (AMD EPYC).", "r²SCAN+rVV10 relaxation (9 atoms, 80 k-points, 6 steps): 11 s on 16 vCPUs (AMD EPYC).", "r²SCAN+rVV10 single point with band energies (9 atoms, 96 k-points, bands at 178 k-points): 16 s on 16 vCPUs (AMD EPYC).", "r²SCAN+rVV10 single point with band energies, 2 runs (9 atoms, 96 k-points): 7 s (bands at 26 k-points) and 9 s (bands at 32 k-points) on 4 vCPUs (AMD EPYC).", "Together these used 11 vCPU-minutes."]}}